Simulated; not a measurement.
{"material": "amorphous SiO₂/largely crystalline HfO₂ with an oxide layer of 50% Ba and 50% Bi", "family": "dipole layers between amorphous silica and largely crystalline hafnia", "design": {"dopant": "Ba", "codopant": "Bi", "share": 50}, "added_cations_1e14_per_cm2": {"Ba": 3.63, "Bi": 3.63}, "method": "Learned potentials made this structure. NEP89 quenched the two films, and PET-MAD relaxed them, and then, with every mass set to 25 u, melted the middle of the stack at 5000 K, held it at 3200 K for 4.5 ps, cooled it to 1400 K in 9 ps and then to 100 K, and relaxed it. r²SCAN at 500 eV (PAW, Γ point, dipole correction) then relaxed it for up to 12 steps, towards 0.12 eV/Å. Atoms tagged 0 stayed where the potentials put them, and those tagged 2 moved as one body. The undoped stacks' and crystalline oxides' values were calculated beforehand in the DFT code, with the same PAW files. A threshold shift is the vacuum step of a blank, which is the same stack with a layer of HfO₂, less this stack's.", "check_against_measurements": "This method missed its check: for six elements, differences between mean shifts were 0.32 V off, where 0.25 was allowed and predicting no change gives 0.44. That supports a large change's direction, and not its size. The other quantities are unchecked. No measured shift was compared for Ba. No measured shift was compared for Bi.", "limits": "There is no silicon channel, gate metal or fixed charge, and the layer was put at the interface by hand. The potentials have no explicit long-range electrostatics. PET-MAD's energies favour large dipoles more than r²SCAN's do, so it probably exaggerates differences between layers. The slab's free faces can set its gap. The melt's height is fixed by an assumed volume for each oxide, which the added thickness mostly repeats.", "note": "This is one small glass. Its step scatters from glass to glass by 0.6 to 1.2 V, depending on the layer, so only the mean of many is a prediction. A state's shares are as the DFT code divides it among the atoms, and another division would give other shares.", "zero_of_the_shifts": "The blank only adds HfO₂ to HfO₂, which should shift nothing, yet its vacuum step lies 0.26 ± 0.05 V from that of the stack with no layer, for an unknown cause. So the zero of these shifts is unsure by about that much, and those from the blank were mostly more negative than the measured ones.", "threshold_shift_of_all_cells_V": {"mean": -1.156, "standard_error": 0.077, "cells": 127, "mean_from_the_stack_with_no_layer": -0.893}, "r2SCAN": {"vacuum_step_hafnia_less_silica_eV": 0.941, "slab_gap_eV": 2.157, "highest_filled_state_shares": {"Si": 0.0, "O": 0.94, "Hf": 0.03, "Bi": 0.0, "Ba": 0.03}, "lowest_empty_state_shares": {"Si": 0.01, "O": 0.44, "Hf": 0.03, "Bi": 0.5, "Ba": 0.02}, "threshold_shift_V": -2.774, "largest_force_left_eV_per_angstrom": 0.113, "dopants": {"Ba": {"effective_coordination_number": 4.9, "oxygen_bond_angstrom": 2.63, "share_of_its_oxygens_on_Si": 0.44, "share_of_its_oxygens_on_Hf": 0.61}, "Bi": {"effective_coordination_number": 3.44, "oxygen_bond_angstrom": 2.173, "share_of_its_oxygens_on_Si": 0.42, "share_of_its_oxygens_on_Hf": 0.58}}, "Si_O_Si_bridges": 43, "oxygens_on_one_Si": 10, "O_O_bonds": 0}, "structure_from_the_learned_potentials": {"cell_angstrom": [10.5, 10.5, 30.0], "elements": "Si O O O O Si O Si O O O O O O O O Si O O O O Si Si O Si Si Si Si O O O O O O O O O Si O O O Si Si O O O Si O Si Si Si Si O O Si O O O O O O O Si Si O O Si Si O Si O O Hf O O O Hf O O Hf O Hf Hf Hf O O O Hf Hf Hf O O O O O O O O O O O Hf O Hf Hf O O O Hf Hf O Hf O Hf O O O O O Hf Hf O O O O O Hf O O O O Hf Hf O Hf O O O O O O O Hf Hf O O Bi O O O Ba O O O Ba Bi Ba O Bi Ba O Bi", "tags": "111110011001101000000000011101110111111111001001100110110110101100000001212111111121211212121212122122221121111111212222212221112212211122221222111111111111111111", "positions_angstrom": [[1.432, 9.515, 11.505], [8.021, 6.004, 14.468], [9.416, 1.5, 11.673], [2.272, 8.222, 11.243], [4.05, 0.006, 10.472], [8.188, 0.898, 6.899], [1.486, 5.811, 5.25], [3.862, 0.086, 12.095], [9.406, 5.797, 10.775], [5.612, 6.841, 7.247], [10.018, 4.666, 8.509], [8.362, 3.457, 10.242], [1.978, 7.466, 14.393], [2.063, 1.444, 7.87], [8.791, 9.154, 10.392], [3.98, 1.221, 5.921], [5.26, 0.381, 6.492], [0.76, 6.857, 7.565], [5.217, 0.581, 8.093], [10.128, 4.132, 6.003], [8.543, 2.496, 7.226], [6.962, 6.324, 8.045], [1.515, 7.2, 6.159], [6.756, 0.891, 6.087], [4.861, 9.972, 9.201], [0.398, 5.262, 11.128], [9.727, 2.579, 10.526], [8.42, 1.197, 12.948], [9.312, 0.175, 5.925], [4.423, 1.536, 12.523], [6.846, 5.562, 9.507], [0.73, 5.144, 14.918], [3.102, 7.544, 6.373], [0.021, 9.258, 12.278], [4.563, 9.34, 12.853], [2.264, 0.106, 12.461], [6.246, 9.36, 9.809], [4.012, 4.089, 14.849], [1.282, 10.392, 10.141], [10.381, 1.827, 9.25], [7.217, 5.238, 12.003], [5.656, 1.927, 13.507], [1.259, 4.335, 5.963], [4.125, 8.691, 8.508], [1.444, 5.634, 9.913], [7.865, 5.227, 7.18], [2.407, 1.551, 6.24], [8.064, 10.092, 12.811], [7.4, 6.467, 13.088], [0.943, 5.465, 8.386], [9.067, 4.085, 7.258], [7.735, 9.163, 9.19], [7.052, 2.034, 12.682], [0.387, 9.993, 7.789], [8.958, 9.003, 11.988], [9.185, 1.541, 14.283], [1.448, 0.438, 5.544], [5.837, 0.782, 14.631], [5.283, 3.416, 14.032], [7.754, 7.709, 8.478], [0.302, 3.624, 11.246], [8.077, 10.421, 8.244], [7.972, 5.006, 10.593], [1.717, 5.948, 13.965], [0.643, 8.482, 5.607], [5.111, 9.277, 6.168], [0.287, 9.986, 6.166], [4.492, 8.036, 7.051], [2.027, 2.975, 5.506], [0.948, 0.635, 8.79], [1.867, 4.512, 7.467], [3.13, 5.06, 13.778], [8.52, 9.745, 23.211], [1.046, 4.779, 18.831], [4.639, 9.738, 24.698], [8.275, 1.002, 19.377], [7.534, 2.938, 19.561], [0.311, 0.706, 18.591], [6.948, 2.648, 17.579], [4.568, 6.329, 17.408], [9.07, 5.888, 17.068], [4.734, 8.181, 20.612], [0.685, 0.983, 24.308], [2.222, 6.337, 19.427], [7.404, 0.996, 22.928], [8.829, 6.251, 20.975], [0.923, 6.221, 20.962], [5.936, 0.991, 24.322], [7.935, 6.269, 19.131], [3.277, 6.229, 23.217], [1.067, 7.808, 18.902], [1.83, 9.731, 24.736], [6.534, 4.848, 19.886], [4.639, 6.232, 24.699], [3.858, 7.668, 18.835], [1.831, 6.228, 24.736], [4.295, 8.057, 16.049], [7.084, 6.244, 24.75], [1.834, 2.729, 24.735], [3.74, 6.252, 21.047], [4.689, 4.488, 22.734], [0.687, 7.981, 24.313], [4.685, 0.986, 22.736], [0.686, 4.481, 24.312], [0.323, 5.011, 16.934], [5.879, 9.979, 20.506], [4.642, 2.74, 24.691], [6.553, 6.222, 17.432], [7.5, 9.536, 19.428], [10.324, 8.088, 20.568], [0.052, 3.16, 16.56], [4.457, 0.956, 20.632], [3.925, 4.921, 18.788], [10.29, 4.406, 20.638], [9.932, 0.995, 22.724], [4.123, 0.918, 18.692], [9.936, 7.99, 22.729], [4.689, 7.98, 22.739], [9.889, 9.744, 24.683], [5.936, 4.491, 24.324], [8.522, 6.244, 23.217], [3.47, 9.7, 21.11], [7.407, 7.992, 22.932], [7.085, 2.742, 24.744], [7.082, 9.742, 24.741], [8.721, 9.618, 21.076], [4.742, 4.338, 20.596], [6.795, 10.067, 17.528], [2.158, 0.981, 22.92], [9.89, 6.239, 24.69], [8.945, 4.369, 19.065], [8.52, 2.745, 23.213], [3.275, 9.732, 23.219], [0.744, 9.766, 20.897], [10.174, 0.881, 20.46], [2.308, 6.267, 17.038], [9.934, 4.493, 22.728], [2.162, 7.979, 22.927], [7.407, 4.498, 22.933], [2.158, 4.48, 22.922], [3.442, 2.775, 21.033], [9.892, 2.741, 24.684], [5.938, 7.988, 24.326], [3.275, 2.732, 23.214], [0.705, 2.654, 20.543], [1.083, 5.839, 12.448], [7.464, 4.798, 16.091], [8.751, 2.872, 21.161], [8.902, 8.093, 18.958], [8.414, 7.585, 12.486], [2.068, 2.394, 18.301], [3.069, 2.991, 15.499], [5.841, 2.494, 20.493], [5.926, 7.105, 13.274], [4.063, 6.764, 11.473], [2.172, 8.25, 16.389], [1.008, 2.572, 14.003], [6.492, 7.642, 19.784], [5.485, 1.159, 17.054], [9.131, 0.953, 16.843], [4.801, 5.064, 15.858], [5.757, 8.902, 14.552]]}, "structure_after_r2SCAN": {"cell_angstrom": [10.5, 10.5, 30.0], "elements": "Si O O O O Si O Si O O O O O O O O Si O O O O Si Si O Si Si Si Si O O O O O O O O O Si O O O Si Si O O O Si O Si Si Si Si O O Si O O O O O O O Si Si O O Si Si O Si O O Hf O O O Hf O O Hf O Hf Hf Hf O O O Hf Hf Hf O O O O O O O O O O O Hf O Hf Hf O O O Hf Hf O Hf O Hf O O O O O Hf Hf O O O O O Hf O O O O Hf Hf O Hf O O O O O O O Hf Hf O O Bi O O O Ba O O O Ba Bi Ba O Bi Ba O Bi", "tags": "111110011001101000000000011101110111111111001001100110110110101100000001212111111121211212121212122122221121111111212222212221112212211122221222111111111111111111", "positions_angstrom": [[1.455, 9.508, 11.5], [8.098, 5.943, 14.473], [9.437, 1.507, 11.686], [2.278, 8.211, 11.209], [4.061, 0.003, 10.468], [8.188, 0.898, 6.899], [1.486, 5.811, 5.25], [3.894, 0.063, 12.105], [9.443, 5.791, 10.799], [5.612, 6.841, 7.247], [10.018, 4.666, 8.509], [8.388, 3.465, 10.25], [1.985, 7.464, 14.472], [2.063, 1.444, 7.87], [8.797, 9.137, 10.392], [3.98, 1.221, 5.921], [5.26, 0.381, 6.492], [0.76, 6.857, 7.565], [5.217, 0.581, 8.093], [10.128, 4.132, 6.003], [8.543, 2.496, 7.226], [6.962, 6.324, 8.045], [1.515, 7.2, 6.159], [6.756, 0.891, 6.087], [4.861, 9.972, 9.201], [0.44, 5.264, 11.157], [9.749, 2.582, 10.545], [8.448, 1.196, 12.971], [9.312, 0.175, 5.925], [4.47, 1.516, 12.492], [6.887, 5.559, 9.5], [0.748, 5.13, 14.976], [3.102, 7.544, 6.373], [0.038, 9.26, 12.26], [4.593, 9.315, 12.857], [2.295, 0.082, 12.452], [6.252, 9.366, 9.793], [4.066, 4.085, 14.891], [1.306, 10.398, 10.131], [10.381, 1.827, 9.246], [7.227, 5.265, 12.004], [5.677, 1.925, 13.506], [1.259, 4.335, 5.963], [4.125, 8.691, 8.508], [1.45, 5.634, 9.906], [7.865, 5.227, 7.18], [2.407, 1.551, 6.24], [8.081, 10.098, 12.797], [7.442, 6.457, 13.134], [0.943, 5.465, 8.386], [9.067, 4.085, 7.258], [7.743, 9.161, 9.2], [7.091, 2.051, 12.709], [0.387, 9.993, 7.789], [8.973, 8.998, 11.998], [9.22, 1.508, 14.31], [1.448, 0.438, 5.544], [5.842, 0.768, 14.612], [5.286, 3.416, 14.005], [7.754, 7.709, 8.478], [0.341, 3.623, 11.23], [8.077, 10.421, 8.244], [7.999, 5.014, 10.614], [1.736, 5.948, 14.039], [0.643, 8.482, 5.607], [5.111, 9.277, 6.168], [0.287, 9.986, 6.166], [4.492, 8.036, 7.051], [2.027, 2.975, 5.506], [0.948, 0.635, 8.79], [1.867, 4.512, 7.467], [3.161, 5.076, 13.852], [8.692, 9.716, 23.276], [1.182, 4.734, 18.895], [4.812, 9.71, 24.763], [8.439, 0.968, 19.42], [7.694, 2.908, 19.617], [0.478, 0.693, 18.643], [7.105, 2.62, 17.631], [4.686, 6.27, 17.474], [9.183, 5.857, 17.08], [4.87, 8.149, 20.676], [0.858, 0.955, 24.373], [2.359, 6.279, 19.504], [7.577, 0.968, 22.993], [8.973, 6.218, 21.027], [1.073, 6.195, 21.031], [6.109, 0.962, 24.387], [8.058, 6.242, 19.206], [3.45, 6.201, 23.282], [1.212, 7.745, 18.91], [2.003, 9.703, 24.801], [6.682, 4.811, 19.941], [4.812, 6.204, 24.764], [3.979, 7.629, 18.872], [2.004, 6.2, 24.801], [4.361, 8.024, 16.096], [7.257, 6.216, 24.815], [2.007, 2.701, 24.8], [3.899, 6.221, 21.104], [4.862, 4.46, 22.799], [0.86, 7.953, 24.378], [4.858, 0.958, 22.801], [0.859, 4.453, 24.377], [0.422, 4.957, 17.015], [6.034, 9.94, 20.568], [4.815, 2.712, 24.756], [6.667, 6.163, 17.478], [7.645, 9.507, 19.493], [10.462, 8.062, 20.631], [0.171, 3.112, 16.613], [4.634, 0.927, 20.714], [4.064, 4.883, 18.851], [10.432, 4.368, 20.707], [10.105, 0.967, 22.79], [4.328, 0.922, 18.754], [10.109, 7.961, 22.794], [4.862, 7.952, 22.804], [10.062, 9.716, 24.748], [6.108, 4.463, 24.389], [8.695, 6.216, 23.282], [3.631, 9.675, 21.157], [7.58, 7.964, 22.996], [7.258, 2.714, 24.809], [7.254, 9.714, 24.806], [8.874, 9.589, 21.127], [4.902, 4.302, 20.68], [6.932, 10.055, 17.578], [2.331, 0.953, 22.985], [10.063, 6.211, 24.755], [9.095, 4.347, 19.105], [8.693, 2.717, 23.278], [3.448, 9.704, 23.284], [0.891, 9.728, 20.923], [10.326, 0.854, 20.522], [2.417, 6.182, 17.07], [10.106, 4.464, 22.793], [2.335, 7.951, 22.992], [7.58, 4.47, 22.998], [2.331, 4.452, 22.987], [3.608, 2.744, 21.081], [10.065, 2.712, 24.75], [6.111, 7.96, 24.391], [3.448, 2.704, 23.279], [0.862, 2.627, 20.607], [1.141, 5.806, 12.484], [7.579, 4.758, 16.145], [8.914, 2.842, 21.21], [9.041, 8.062, 19.009], [8.437, 7.582, 12.502], [2.238, 2.378, 18.389], [3.121, 2.988, 15.539], [6.011, 2.466, 20.555], [5.976, 7.1, 13.348], [4.065, 6.744, 11.667], [2.244, 8.193, 16.55], [1.033, 2.593, 14.103], [6.623, 7.617, 19.822], [5.638, 1.149, 17.114], [9.291, 0.867, 16.908], [4.894, 5.031, 15.895], [5.772, 8.907, 14.613]]}, "run_times": ["melt and quench of 2 cells with the learned potential PET-MAD, 64 runs (162 atoms): 2,281 to 5,493 s each on 4 vCPUs (AMD EPYC, Intel Xeon).", "r²SCAN relaxation, 128 runs (162 atoms): 98 to 1,058 s each on 16 vCPUs (AMD EPYC, Intel Xeon).", "HSE06 single point, 4 runs (162 atoms): 398 to 1,083 s each on 16 vCPUs (AMD EPYC, Intel Xeon)."]}